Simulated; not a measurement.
{"formula": "KBaCuBr4", "space_group": "P2_1/m", "property": "band gap", "method": {"name": "HSE06, without phonons or spin–orbit coupling, but for the values that name the coupling", "program": "dft", "known_error": "In our tests on 80 compounds of Cu or Ag, HSE06 missed the measured gap by 0.35 eV on average, and was usually too narrow."}, "notes": ["Coordinates of k are in the reciprocal axes of the conventional cell.", "The remaining notes are on the crystal's structure and ground state.", "r²SCAN binds monovalent Cu in halides too weakly against divalent Cu and the metal, by 0.3 to 0.5 eV for each Cu atom in our tests against measurement. So it makes the real CuCl, CuBr and CuI unstable, and halides with less Cu too stable."], "values": {"band_gap_eV": 3.96, "gap_type": "indirect", "valence_top_at": "zone-boundary point k = (0.5, 0, 0)", "conduction_bottom_at": "Γ", "least_direct_gap_eV": 3.99, "least_direct_gap_at": "Γ", "band_gap_with_spin_orbit_eV": 3.95}, "structure": {"cell": {"a": 7.044, "b": 7.207, "c": 9.017, "beta": 108.44}, "sites": [["K", "2e", 0.2461, 0.25, 0.4373], ["Ba", "2e", 0.2664, 0.25, 0.9428], ["Cu", "2e", 0.7298, 0.25, 0.8064], ["Br", "2e", 0.9021, 0.25, 0.0869], ["Br", "2e", 0.9099, 0.25, 0.6209], ["Br", "4f", 0.488, 0.507, 0.7499]], "relaxed_in": "r²SCAN+rVV10", "starting_structure": "a calculated one from the Alexandria database"}, "ground_state": {"method": "r²SCAN+rVV10", "program": "dft", "energy_above_hull_meV_per_atom": 29, "band_gap_eV": 2.81, "magnetic_order": "none"}, "notes_on_the_results": {"notes": ["The gap with spin–orbit coupling is HSE06's, less the 0.01 eV that the coupling takes from the gap in r²SCAN on this structure."]}, "run_times": {"this_property": ["HSE06 single point with band energies (14 atoms, 24 k-points, bands at 5 k-points): 30 s on 16 vCPUs (Intel Xeon).", "r²SCAN single point (14 atoms, 24 k-points): 22 s on 4 vCPUs (Intel Xeon).", "r²SCAN single point (14 atoms, 100 k-points): 6 s on 16 vCPUs (AMD EPYC).", "r²SCAN single point with band energies (14 atoms, 24 k-points, bands at 74 k-points): 16 s on 16 vCPUs (Intel Xeon).", "r²SCAN single point with band energies (14 atoms, 24 k-points, bands at 20 k-points): 26 s on 4 vCPUs (Intel Xeon).", "r²SCAN+SOC single point with band energies (14 atoms, 24 k-points, with a search for the band edges over many further k-points): 14 s on 16 vCPUs (AMD EPYC).", "Together these used 21 vCPU-minutes.", "Of these, the runs added for a study of the band edges with spin–orbit coupling (methods run: r²SCAN, r²SCAN+SOC) used 13 vCPU-minutes.", "A calculation may also rest on runs that weren't added for it."]}}